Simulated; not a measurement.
{"formula": "AuSnAsTe3", "space_group": "P2_1/m", "property": "Mössbauer parameters", "of": {"nucleus": "119Sn"}, "method": {"name": "r²SCAN+rVV10", "program": "dft", "known_error": "In our tests its isomer shifts missed 27 measured ones by 0.12 mm/s on average, and its splittings were typically a quarter off, and too large for tin(II)."}, "notes": ["The parameters are for atoms at rest. Velocities are for the γ ray of 23.87 keV. The splitting has the sign of eQVzz, for the excited level's tabulated quadrupole moment Q of −132 mb (Stone, IAEA, INDC(NDS)-0833, 2021).", "The isomer shift is against CaSnO₃ or SnO₂, from the density at the nucleus by a straight line that is fitted to the measured shifts of 27 sites. How well it ranks similar crystals hasn't been tested.", "Spin–orbit coupling is left out, which can move the gradients at and beside Au, Sn and Te. In our tests it moved some heavy elements' by next to nothing, and Bi's in Bi₂Se₃ by over half.", "The remaining notes are on the crystal's structure and ground state.", "Without spin–orbit coupling, a narrow gap in r²SCAN+rVV10 of a compound of Sb, Te, Hg or Tl can be too wide as well as too narrow."], "structure": {"cell": {"a": 8.298, "b": 4.202, "c": 9.796, "beta": 101.61}, "sites": [["Au", "2e", 0.0708, 0.25, 0.0912], ["Sn", "2e", 0.186, 0.25, 0.8017], ["As", "2e", 0.6679, 0.25, 0.6234], ["Te", "2e", 0.0972, 0.25, 0.3713], ["Te", "2e", 0.5768, 0.25, 0.3478], ["Te", "2e", 0.71, 0.25, 0.9663]], "relaxed_in": "r²SCAN+rVV10", "starting_structure": "a calculated one from the Alexandria database"}, "values": {"sites": {"Sn": {"isomer_shift_mm_per_s": 3.5, "quadrupole_splitting_mm_per_s": -0.63, "Vzz_1e21_V_per_m2": 7.27, "asymmetry": 0.5, "Vzz_axis": "at 89° to its shortest bond (to Te)"}}}, "ground_state": {"method": "r²SCAN+rVV10", "program": "dft", "energy_above_hull_meV_per_atom": 97, "magnetic_order": "none"}, "notes_on_the_results": {"notes": ["By Löwdin's projections, Sn's valence shell holds 1.89 s and 2.01 p electrons, of which the p orbital along the axis of Vzz holds 0.66 electrons, and the two across it 0.68 each on average. These counts move charge from anions to cations, so they compare only between sites with like neighbours, and to about 0.03 electron. In our tests an imbalance of under 0.2 electron followed the gradient poorly. In a few test crystals an s electron was worth about +3.6 mm/s of shift, and a p electron −0.4."]}, "run_times": {"this_property": ["r²SCAN+rVV10 single point with electric field gradients (12 atoms, 120 k-points): 11 s on 16 vCPUs (AMD EPYC).", "r²SCAN+rVV10 single point (12 atoms, 120 k-points): 13 s on 16 vCPUs (AMD EPYC).", "Together these used 6.4 vCPU-minutes."]}}